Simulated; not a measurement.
{"series": "on several surfaces: first ZrCp(NMe₂)₃ binds at X–H and loses NMe₂ as HNMe₂; and in this step O₃ enters a C–H bond of the grafted group's NMe₂", "what_changes": "the surface", "about": "These values are gathered from the members' own records, and the series may have further members that aren't given here. A pair of members is compared in the methods that have both. The methods disagree on it if two put it in opposite orders, each by more than any stated margin, and it's otherwise too close to tell if one is within that margin. Signs are counted likewise. A percentage is null where the mean size is within the margin. Agreement between methods doesn't show that they're right.", "quantities": [{"quantity": "the barrier from the lowest earlier minimum on the surface to the saddle, in eV"}, {"quantity": "the largest rise on the whole way from the reactants to the products, any desorption included, in eV"}, {"quantity": "the saddle's energy from the gas, in eV"}, {"quantity": "the adsorption energy, in eV", "methods_and_checks": [{"for": ["hydroxylated monoclinic ZrO₂(-111), with 4.5 bridging OH per nm²"], "about": "Plane-wave PAW DFT on slabs in the DFT code, with no zero-point terms. A learned potential proposed the structures, r²SCAN+rVV10 converged them, and any other method is a single point on those. This sort of step hasn't been checked against measurements. Where 17 of our saddles' energies from the gas were set against experiments, mostly for small molecules on silicon and metals, r²SCAN+rVV10 was off by 0.38 eV on average (70% of their mean size), and too low in 16. On the same structures the error was 0.30 eV (55%) in rev-vdW-DF2, 0.28 eV (51%) in RPBE. RPBE has no dispersion term, so can put a state that dispersion binds, as it does a large adsorbed molecule, far too high. The methods' agreement is therefore also counted without it."}, {"for": ["α-cristobalite SiO₂(101) with 4.9 single silanols per nm²"], "about": "Plane-wave PAW DFT on slabs in the DFT code, with no zero-point terms. A learned potential proposed the structures, r²SCAN+rVV10 converged them, and any other method is a single point on those. This sort of step hasn't been checked against measurements. Where 17 of our saddles' energies from the gas were set against experiments, mostly for small molecules on silicon and metals, r²SCAN+rVV10 was off by 0.38 eV on average (70% of their mean size), and too low in 16. On the same structures the error was 0.30 eV (55%) in rev-vdW-DF2, 0.28 eV (51%) in RPBE. RPBE has no dispersion term, so can put a state that dispersion binds, as it does a large adsorbed molecule, far too high. The methods' agreement is therefore also counted without it. A value “on a cluster” is a hybrid's on the slab, corrected to the named method on a cluster that is cut from it, and so isn't independent of that hybrid's."}], "members": [{"member": "hydroxylated monoclinic ZrO₂(-111), with 4.5 bridging OH per nm²", "note": "Its own record lists a doubt. In its adsorbed state the surface is already a radical, so the gas has begun to react.", "r²SCAN+rVV10": -1.43, "HSE06-D3(BJ)": -1.02, "rev-vdW-DF2": -1.03, "RPBE": -0.16}, {"member": "α-cristobalite SiO₂(101) with 4.9 single silanols per nm²", "note": "Its own record lists a doubt. In its adsorbed state the surface is already a radical, so the gas has begun to react.", "r²SCAN+rVV10": -1.12, "HSE06-D3(BJ)": -0.82, "rev-vdW-DF2": -0.83, "RPBE": -0.06}], "agreement": {"margin": 0.03, "all methods but RPBE": {"on_each_member's_sign": {"agree": 2, "disagree": 0}, "on_each_pair's_order": {"agree": 1, "disagree": 0}}, "all methods": {"on_each_member's_sign": {"agree": 2, "disagree": 0}, "on_each_pair's_order": {"agree": 1, "disagree": 0}}, "HSE06-D3(BJ) against r²SCAN+rVV10": {"on_each_member's_sign": {"agree": 2, "disagree": 0}, "on_each_pair's_order": {"agree": 1, "disagree": 0}, "mean_difference": 0.355, "mean_absolute_difference_as_percent_of_the_mean_size": 27.8, "mean_absolute_difference_in_changes_between_members_as_percent_of_their_mean_size": 35.5}, "rev-vdW-DF2 against r²SCAN+rVV10": {"on_each_member's_sign": {"agree": 2, "disagree": 0}, "on_each_pair's_order": {"agree": 1, "disagree": 0}, "mean_difference": 0.345, "mean_absolute_difference_as_percent_of_the_mean_size": 27.1, "mean_absolute_difference_in_changes_between_members_as_percent_of_their_mean_size": 35.5}, "RPBE against r²SCAN+rVV10": {"on_each_member's_sign": {"agree": 2, "disagree": 0}, "on_each_pair's_order": {"agree": 1, "disagree": 0}, "mean_difference": 1.17, "mean_absolute_difference_as_percent_of_the_mean_size": 91.4, "mean_absolute_difference_in_changes_between_members_as_percent_of_their_mean_size": 67.7}}}, {"quantity": "the reaction energy, in eV", "methods_and_checks": [{"for": ["hydroxylated monoclinic ZrO₂(-111), with 4.5 bridging OH per nm²"], "about": "Plane-wave PAW DFT on slabs in the DFT code, with no zero-point terms. A learned potential proposed the structures, r²SCAN+rVV10 converged them, and any other method is a single point on those. This sort of step hasn't been checked against measurements. Where 17 of our saddles' energies from the gas were set against experiments, mostly for small molecules on silicon and metals, r²SCAN+rVV10 was off by 0.38 eV on average (70% of their mean size), and too low in 16. On the same structures the error was 0.30 eV (55%) in rev-vdW-DF2, 0.28 eV (51%) in RPBE. RPBE has no dispersion term, so can put a state that dispersion binds, as it does a large adsorbed molecule, far too high. The methods' agreement is therefore also counted without it."}, {"for": ["α-cristobalite SiO₂(101) with 4.9 single silanols per nm²"], "about": "Plane-wave PAW DFT on slabs in the DFT code, with no zero-point terms. A learned potential proposed the structures, r²SCAN+rVV10 converged them, and any other method is a single point on those. This sort of step hasn't been checked against measurements. Where 17 of our saddles' energies from the gas were set against experiments, mostly for small molecules on silicon and metals, r²SCAN+rVV10 was off by 0.38 eV on average (70% of their mean size), and too low in 16. On the same structures the error was 0.30 eV (55%) in rev-vdW-DF2, 0.28 eV (51%) in RPBE. RPBE has no dispersion term, so can put a state that dispersion binds, as it does a large adsorbed molecule, far too high. The methods' agreement is therefore also counted without it. A value “on a cluster” is a hybrid's on the slab, corrected to the named method on a cluster that is cut from it, and so isn't independent of that hybrid's."}], "members": [{"member": "hydroxylated monoclinic ZrO₂(-111), with 4.5 bridging OH per nm²", "note": "Its own record lists a doubt.", "r²SCAN+rVV10": -3.07, "HSE06-D3(BJ)": -3.06, "rev-vdW-DF2": -2.76, "RPBE": -1.93}, {"member": "α-cristobalite SiO₂(101) with 4.9 single silanols per nm²", "note": "Its own record lists a doubt.", "r²SCAN+rVV10": -2.71, "HSE06-D3(BJ)": -2.69, "rev-vdW-DF2": -2.38, "RPBE": -1.6}], "agreement": {"margin": 0.03, "all methods but RPBE": {"on_each_member's_sign": {"agree": 2, "disagree": 0}, "on_each_pair's_order": {"agree": 1, "disagree": 0}}, "all methods": {"on_each_member's_sign": {"agree": 2, "disagree": 0}, "on_each_pair's_order": {"agree": 1, "disagree": 0}}, "HSE06-D3(BJ) against r²SCAN+rVV10": {"on_each_member's_sign": {"agree": 2, "disagree": 0}, "on_each_pair's_order": {"agree": 1, "disagree": 0}, "mean_difference": 0.015, "mean_absolute_difference_as_percent_of_the_mean_size": 0.5, "mean_absolute_difference_in_changes_between_members_as_percent_of_their_mean_size": 2.8}, "rev-vdW-DF2 against r²SCAN+rVV10": {"on_each_member's_sign": {"agree": 2, "disagree": 0}, "on_each_pair's_order": {"agree": 1, "disagree": 0}, "mean_difference": 0.32, "mean_absolute_difference_as_percent_of_the_mean_size": 11.1, "mean_absolute_difference_in_changes_between_members_as_percent_of_their_mean_size": 5.6}, "RPBE against r²SCAN+rVV10": {"on_each_member's_sign": {"agree": 2, "disagree": 0}, "on_each_pair's_order": {"agree": 1, "disagree": 0}, "mean_difference": 1.12, "mean_absolute_difference_as_percent_of_the_mean_size": 38.9, "mean_absolute_difference_in_changes_between_members_as_percent_of_their_mean_size": 8.3}}}]}